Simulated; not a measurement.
{"title": "SiH₃* → SiH₂* + H*, at two bonded surface atoms (Al–SiH₃ and As–H) on AlAs(110)", "sort": "decomposition of an adsorbed fragment", "process": "epitaxy on AlAs from the vapour, or its doping, pretreatment or contamination", "equation": "SiH₃* → SiH₂* + H*", "surface": "AlAs(110): unreconstructed, and the face of cleavage rather than the usual one of growth. It is clean but for the reacting site. The site is two bonded surface atoms (Al and As), of which the first bears SiH₃ and the second H. In the equation, * marks a group on the surface.", "series": [{"series": "decomposition of an adsorbed fragment, as the reaction changes (crystal: AlAs; face: (110); cover of the other sites: none; site: two bonded surface atoms; other atom's group: H)", "what_changes": "the reaction", "here": "SiH₃* → SiH₂* + H*, at two bonded surface atoms (Al–SiH₃ and As–H)"}, {"series": "decomposition of an adsorbed fragment, as the crystal changes (reaction: SiH₃* → SiH₂* + H*; face: (110); cover of the other sites: none; site: two bonded surface atoms; other atom's group: H)", "what_changes": "the crystal", "here": "AlAs, at two bonded surface atoms (Al–SiH₃ and As–H)"}], "method": {"slab": "The slab has 5 atomic layers, and was built at the bulk's r²SCAN+rVV10 lattice constants. Its lowest layer is held, as is the underside's ending of H. The top's reconstruction and cover were chosen, and weren't tested against others. For this record DFT relaxed all but the 24 held atoms of the slab's 77 (Al₃₀SiAs₃₀H₁₆), in a periodic cell of 12.02 by 11.33 Å at 90° (1.36 nm²) that is 25 Å high. Any DFT that went into making the slab beforehand, as for its lattice constants, was done in our DFT code, another plane-wave PAW code.", "dft": "Plane-wave PAW DFT in VASP 6.6.1, with a cutoff of 500 eV, a 2×2 mesh of k-points shifted from Γ by 0.5 and 0.5 of a step, Gaussian smearing of 0.02 eV and a dipole correction. The PAW datasets are VASP's Al, As_d, H_GW and Si, whose projectors are applied in real space on slabs. Structures were converged on r²SCAN+rVV10's own forces, to 0.03 eV/Å unless a doubt says otherwise, by our optimiser, in which a learned potential only chooses the next point. Each energy is then a single point from a fresh start, with its total moment held at a whole number. Where a closed shell on a slab had orbitals that polarise easily, or a narrow gap, a start with opposed moments was tried too, and a triplet if that won, if the gap was narrow or, in r²SCAN+rVV10, if one atom had filled and empty levels close together. A molecule with a small gap was tried at other total moments. Other methods began from r²SCAN+rVV10's moments, and on a slab kept an open shell's total. The lowest state is given, and that search can miss a lower one. The values in HSE06-D3(BJ), rev-vdW-DF2 and RPBE are such single points on r²SCAN+rVV10's structures, and not those methods' own minima or saddles. RPBE has no dispersion term, so can put a state that dispersion binds, as it does a large adsorbed molecule, far too high. Short launches in RPBE start each run, seed its spins, and print the charges of r²SCAN+rVV10's orbitals, which they then hold still. Their energies and forces, of which VASP can warn, aren't used.", "search": "Paths were searched with the potential PET-MAD (PET-MAD-S 1.6, learned from r²SCAN without spin), with D3(BJ) added. From 17 choices of reacting atoms it relaxed 111 poses with the bonds half made, tried to climb from 18 of them to saddles, and drove the bonds from 10 other starts, and found 19 paths, repeats included. The choices were of these sorts: the group's H moves to a surface As atom that is bonded to its site, and its Si atom bonds to a surface As atom that is bonded to its site; the group's H moves to a surface As atom that is bonded to its site, and its Si atom bonds to a surface As atom that is three or more bonds from its site; the group's H moves to a surface As atom that is bonded to its site, and its Si atom bonds to a surface Al atom that is two bonds from its site; the group's H moves to a surface As atom that is three or more bonds from its site, and its Si atom bonds to a surface As atom that is bonded to its site; the group's H moves to a surface As atom that is three or more bonds from its site, and its Si atom bonds to a surface As atom that is three or more bonds from its site; the group's H moves to a surface As atom that is three or more bonds from its site, and its Si atom bonds to a surface Al atom that is two bonds from its site; the group's H moves to a surface Al atom that is two bonds from its site, and its Si atom bonds to a surface As atom that is bonded to its site; the group's H moves to a surface Al atom that is two bonds from its site, and its Si atom bonds to a surface As atom that is three or more bonds from its site. 3 of the lowest paths were then tried in DFT. The record gives one that runs downhill from the gas if there is one, and otherwise the lowest, preferring those without side reactions. Each saddle has a negative curvature in DFT, and was followed down on both sides. A lower path, or another reaction altogether, may exist.", "zero_point_terms": "They are harmonic, from the vibrations of 14 atoms at and around the reacting bonds, with all the others held. Each is for r²SCAN+rVV10's own states, and needn't suit a method whose value is between others. DFT's are from central differences of 0.03 Å, which soften the turning of an X–H, so that a free H₂'s or HF's reads up to about 200i cm⁻¹. "}, "known_errors": ["This sort of step missed our check against measurements. Against a barrier that we estimated from the measured lifetime of SiH₃ on Si(001) and an assumed prefactor, with zero-point terms added and the lowest of our mechanisms, r²SCAN+rVV10 was 0.34 eV too low (36% of its size). On the same structures the error was 0.34 eV (37%) in HSE06-D3(BJ), 0.53 eV (56%) in rev-vdW-DF2, 0.40 eV (43%) in RPBE. These checks, and any counts of repeated searches, are from calculations in our DFT code, another code. On our DFT code's structures for 81 cases, VASP's barriers and energies differed from that code's by a mean 0.016 eV in r²SCAN+rVV10 (1.4% of their mean size), by 0.009 eV or less in HSE06-D3(BJ) and RPBE (under 1%), and by 0.031 eV in rev-vdW-DF2 (3%). In the 38 quickest of 64 cases that were repeated whole, r²SCAN+rVV10's values differed by a median 0.013 eV (1%). But three of those searches ended with another path or site, and had values up to fourfold, or 1.5 eV, apart.", "In 94 random steps of this kind, a second search with two to four times the tries found a path more than 0.1 eV lower, or one with no barrier, in 6, where barriers averaged 1.0 eV. Six slower ones hadn't ended, and neither search can find a mechanism that wasn't among its routes.", "In our DFT code, a finer k-mesh moved barriers and reaction energies by under 0.01 eV on average (under 1%), and by 0.17 eV at most.", "Energies are electronic ones, extrapolated to no smearing, with no zero-point, thermal or entropy terms and no spin–orbit coupling. They hold for this slab and coverage, and the slab's size wasn't varied for this case."], "reacting_bonds": {"site_and_mechanism": "the group's H moves to a surface Al atom that is two bonds from its site, and its Si atom bonds to a surface As atom that is three or more bonds from its site", "bonds_to_form": ["H75–Al7", "Si74–As10"], "bonds_to_break": ["Si74–H75"]}, "outcome": "One saddle was found on the path.", "values": [{"quantity": "barrier", "definition": "The energy of the saddle less that of the surface before the step.", "eV": {"r²SCAN+rVV10": 0.85, "HSE06-D3(BJ)": 0.86, "rev-vdW-DF2": 0.76, "RPBE": 0.94}, "agreement": "The slab's 3 methods with dispersion span 0.10 eV, or 12% of r²SCAN+rVV10's value.", "zero_point_term_to_add_eV": {"r²SCAN+rVV10": -0.05}}, {"quantity": "reverse barrier", "definition": "The energy of the saddle less that of the path's end.", "eV": {"r²SCAN+rVV10": 0.81, "HSE06-D3(BJ)": 0.85, "rev-vdW-DF2": 0.74, "RPBE": 0.73}, "agreement": "The slab's 3 methods with dispersion span 0.11 eV, or 14% of r²SCAN+rVV10's value.", "zero_point_term_to_add_eV": {"r²SCAN+rVV10": -0.05}}, {"quantity": "reaction energy", "definition": "The energy of the path's end less that of the surface before the step. It's negative where the step releases energy. The product is the minimum in which this path ends, and may not be the lowest.", "eV": {"r²SCAN+rVV10": 0.04, "HSE06-D3(BJ)": 0.02, "rev-vdW-DF2": 0.02, "RPBE": 0.21}, "agreement": "The slab's 3 methods with dispersion agree on the sign, and span 0.02 eV. RPBE, without dispersion, has the same sign as r²SCAN+rVV10.", "zero_point_term_to_add_eV": {"r²SCAN+rVV10": -0.01}}, {"quantity": "reaction energy to the lowest product found"}], "rate_constants": {"about": "log₁₀ of rates in s⁻¹ over one saddle at one site, by harmonic transition-state theory. Each takes its method's energies, and r²SCAN+rVV10's quantum vibrations of the atoms that the zero-point terms cover, with those under 50 cm⁻¹ raised to that. The spread is that of the methods with dispersion. It isn't the whole error, since tunnelling, other paths, anharmonic motion and the other atoms' entropy are left out. None is given where a barrier is too low for the theory, or from a molecule that the method binds by under 3kT. They haven't been checked against measurements, and aren't rates of growth or etching.", "tables": [{"of": "From the surface before the step over the saddle.", "rates": [{"celsius": 400, "log10_per_second": {"r²SCAN+rVV10": 5.5, "HSE06-D3(BJ)": 5.4, "rev-vdW-DF2": 6.2, "RPBE": 4.8}, "spread_in_decades": 0.8}, {"celsius": 550, "log10_per_second": {"r²SCAN+rVV10": 6.6, "HSE06-D3(BJ)": 6.5, "rev-vdW-DF2": 7.1, "RPBE": 6.0}, "spread_in_decades": 0.6}, {"celsius": 700, "log10_per_second": {"r²SCAN+rVV10": 7.4, "HSE06-D3(BJ)": 7.3, "rev-vdW-DF2": 7.8, "RPBE": 6.9}, "spread_in_decades": 0.5}]}, {"of": "Backwards from the path's end over the saddle.", "rates": [{"celsius": 400, "log10_per_second": {"r²SCAN+rVV10": 7.0, "HSE06-D3(BJ)": 6.8, "rev-vdW-DF2": 7.5, "RPBE": 7.6}, "spread_in_decades": 0.7}, {"celsius": 550, "log10_per_second": {"r²SCAN+rVV10": 8.1, "HSE06-D3(BJ)": 7.9, "rev-vdW-DF2": 8.5, "RPBE": 8.6}, "spread_in_decades": 0.6}, {"celsius": 700, "log10_per_second": {"r²SCAN+rVV10": 8.8, "HSE06-D3(BJ)": 8.6, "rev-vdW-DF2": 9.2, "RPBE": 9.2}, "spread_in_decades": 0.6}]}]}, "notes": ["HSE06-D3(BJ)'s exact exchange is on VASP's coarser grid (PRECFOCK = Fast). "], "states": {"about": "All of these are r²SCAN+rVV10's, unless a key names another method. An atom's number is its place in the cell, and a bonded neighbour is any atom within about 1.3 times the sum of the covalent radii, which at a saddle can be a mere contact. Energies count from the surface before the step, with any arriving gas far away. An imaginary wavenumber is from DFT's curvature along a direction that the optimiser's model gave, so its size is roughly a lower limit. Stiff vibrations are the harmonic ones above 1300 cm⁻¹, of the atoms around the reacting bonds alone. A slab's gap and edges are those of the whole thin slab at its k-points, surface states and underside included, so they aren't the material's own. Those points omit Γ, so they can overstate even the slab's gap, and serve only to compare states. The dipole is the whole cell's, and is positive where its positive end is on top. Bader's charges are from VASP's smooth valence density, in basins that critic2 found, and in tests lay up to 0.23 e from those of our DFT code (about 6% of Si's, and 10% of H's). ", "in_order": [{"state": "the surface before the step", "is": "a minimum", "energy_eV": 0.0, "lengths_Å": {"H75–Al7": 4.69, "Si74–As10": 4.23, "Si74–H75": 1.49}, "stiff_vibrations_per_cm": [2158, 2189, 2193, 2201], "bonded_neighbours_Å": {"Al7": "As6 2.37, As19 2.39, As4 2.43", "As10": "Al1 2.41, Al2 2.41, Al22 2.46", "Si74": "H75 1.49, H77 1.49, H76 1.49, Al8 2.45", "H75": "Si74 1.49"}, "bader_charges_e": {"Al7": 1.89, "As10": -1.82, "Si74": 1.34, "H75": -0.65}, "gap_eV": {"r²SCAN+rVV10": 1.91, "HSE06-D3(BJ)": 2.28}, "band_edges_from_the_vacuum_eV": {"r²SCAN+rVV10": {"highest_filled": -5.92, "lowest_empty": -4.01}, "HSE06-D3(BJ)": {"highest_filled": -6.13, "lowest_empty": -3.86}}, "dipole_e_Å": -0.05}, {"state": "the path's start", "is": "a minimum", "energy_eV": -0.01, "lengths_Å": {"H75–Al7": 4.02, "Si74–As10": 4.01, "Si74–H75": 1.49}}, {"state": "the saddle", "is": "a saddle", "energy_eV": 0.85, "lengths_Å": {"H75–Al7": 1.74, "Si74–As10": 2.89, "Si74–H75": 1.97}, "angles_deg": {"Si74–H75–Al7": 142, "H75–Si74–As10": 78}, "imaginary_wavenumber_per_cm": 365, "stiff_vibrations_per_cm": [2121, 2139, 2195], "bonded_neighbours_Å": {"Al7": "H75 1.74, As19 2.43, As4 2.46, As6 2.48", "As10": "Al2 2.44, Al1 2.44, Al22 2.49, Si74 2.89", "Si74": "H76 1.49, H77 1.50, Al8 2.54, As10 2.89", "H75": "Al7 1.74"}, "bader_charges_e": {"Al7": 1.99, "As10": -1.75, "Si74": 1.12, "H75": -0.66}, "gap_eV": {"r²SCAN+rVV10": 1.87, "HSE06-D3(BJ)": 2.24}, "dipole_e_Å": 0.13}, {"state": "the path's end", "is": "a minimum", "energy_eV": 0.04, "lengths_Å": {"H75–Al7": 1.59, "Si74–As10": 2.48, "Si74–H75": 3.42}, "stiff_vibrations_per_cm": [1902, 2171, 2182, 2203], "bonded_neighbours_Å": {"Al7": "H75 1.59, As6 2.44, As19 2.49, As4 2.51", "As10": "Al2 2.43, Al1 2.50, Al22 2.51, Si74 2.48", "Si74": "H76 1.49, H77 1.49, As10 2.48, Al8 2.58", "H75": "Al7 1.59"}, "bader_charges_e": {"Al7": 2.05, "As10": -1.79, "Si74": 1.12, "H75": -0.7}, "gap_eV": {"r²SCAN+rVV10": 1.88, "HSE06-D3(BJ)": 2.25}, "dipole_e_Å": 0.11}]}, "structures": {"about": "Positions in Å of the reacting groups and the atoms that hold them, with the vacuum along +z. The slab is periodic in its plane, so two bonded atoms may be printed a cell apart. The minima and saddles are r²SCAN+rVV10's.", "the path's start": "Al1 0.00 10.82 14.83; Al2 4.02 10.83 14.84; As4 2.03 4.26 15.13; As6 -2.04 3.98 15.53; Al7 -0.17 5.25 14.83; Al8 4.16 5.62 15.40; As10 2.01 9.68 15.51; As19 0.00 7.06 13.26; Al22 2.05 8.44 13.38; Si74 3.61 6.63 17.56; H75 2.17 6.98 17.61; H76 3.81 5.57 18.59; H77 4.38 7.83 17.99", "the saddle": "Al1 -0.06 10.74 14.84; Al2 4.05 10.75 14.84; As4 2.01 4.16 15.05; As6 -1.93 4.17 15.59; Al7 0.04 5.63 15.19; Al8 3.97 5.67 15.26; As10 2.00 9.57 15.42; As19 0.00 7.03 13.20; Al22 2.01 8.41 13.21; Si74 2.70 7.17 16.87; H75 0.89 6.75 16.22; H76 2.07 6.51 18.05; H77 3.46 8.28 17.55", "the path's end": "Al1 -0.03 10.72 14.90; Al2 4.21 10.84 14.79; As4 1.92 4.35 15.17; As6 -2.09 3.99 15.53; Al7 -0.25 5.59 15.36; Al8 3.94 5.82 15.27; As10 2.17 9.61 15.33; As19 -0.01 6.97 13.30; Al22 2.01 8.35 13.16; Si74 3.02 7.75 16.72; H75 -0.18 6.56 16.62; H76 1.85 7.41 17.56; H77 3.94 8.54 17.59"}, "run_times": ["relaxations with the learned potential PET-MAD and D3(BJ) (77 atoms): 35 s on 8 vCPUs (AMD EPYC).", "search for the step's paths with the learned potential PET-MAD and D3(BJ) (77 atoms): 1,235 s on 16 vCPUs (AMD EPYC).", "r²SCAN+rVV10 relaxation in VASP, with the learned potential PET-MAD choosing the steps, 3 runs (77 atoms): 514 to 744 s each on 32 vCPUs (AMD EPYC, Intel Xeon).", "r²SCAN+rVV10 single point in VASP, after a rough start in RPBE, 6 runs (77 atoms): 874 to 3,140 s each on 32 vCPUs (AMD EPYC, Intel Xeon).", "r²SCAN+rVV10 search for saddles and their ends in VASP, with the learned potential PET-MAD choosing the steps (77 atoms): 9,939 s on 32 vCPUs (AMD EPYC).", "rev-vdW-DF2 single point in VASP, after a rough start in RPBE, 4 runs (77 atoms): 654 to 727 s each on 32 vCPUs (AMD EPYC).", "RPBE single point in VASP, after a rough start in RPBE, 4 runs (77 atoms): 323 to 386 s each on 32 vCPUs (AMD EPYC, Intel Xeon).", "HSE06-D3(BJ) single point in VASP, after a rough start in RPBE, 4 runs (77 atoms): 1,850 to 11,336 s each on 32 vCPUs (AMD EPYC, Intel Xeon).", "r²SCAN+rVV10 force constants by finite differences in VASP, 3 runs (77 atoms): 8,190 to 11,807 s each on 32 vCPUs (AMD EPYC, Intel Xeon).", "search for the lowest product with the learned potential PET-MAD and D3(BJ) (77 atoms): 175 s on 16 vCPUs (Intel Xeon)."]}